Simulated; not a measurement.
{"formula": "Y5CuTe4", "space_group": "I4/m", "property": "band gap", "method": {"name": "HSE06, without phonons or spin–orbit coupling, but for the values that name the coupling", "program": "dft", "known_error": "In our tests HSE06 closed several narrow gaps, of up to 0.3 eV, and an optical one of 0.75 eV. A zero can also be false where the real crystal has a lower symmetry."}, "notes": ["The calculation keeps the crystal's symmetry, so it could miss a gap that needs orbitals or charges to order, or atoms to pair."], "values": {"band_gap_eV": 0.0, "band_gap_with_spin_orbit_eV": 0.0}, "structure": {"cell": {"a": 9.595, "c": 6.088}, "sites": [["Y", "2a", 0, 0, 0], ["Y", "8h", 0.2302, 0.4049, 0], ["Cu", "2b", 0, 0, 0.5], ["Te", "8h", 0.0887, 0.6925, 0]], "relaxed_in": "r²SCAN+rVV10", "starting_structure": "a calculated one from the Alexandria database"}, "ground_state": {"method": "r²SCAN+rVV10", "program": "dft", "energy_above_hull_meV_per_atom": 33, "band_gap_eV": 0.0, "band_gap_with_spin_orbit_eV": 0.0, "magnetic_order": "none"}, "notes_on_the_results": {"notes": ["When HSE06 is made self-consistent with spin–orbit coupling, there is still no gap."]}, "run_times": {"this_property": ["HSE06 single point with band energies (10 atoms, 81 k-points, bands at 8 k-points): 28 s on 16 vCPUs (Intel Xeon).", "HSE06 single point (10 atoms, 81 k-points): 18 s on 16 vCPUs (AMD EPYC).", "r²SCAN+SOC single point with band energies (10 atoms, 96 k-points, with a search for the band edges over many further k-points): 19 s on 16 vCPUs (AMD EPYC).", "HSE06+SOC single point with band energies (10 atoms, 81 k-points, bands at 2 k-points): 2.5 min on 32 vCPUs (AMD EPYC).", "r²SCAN single point, 2 runs (10 atoms): 8 s (32 k-points) and 25 s (320 k-points) on 4 vCPUs (AMD EPYC).", "r²SCAN single point with band energies (10 atoms, 160 k-points, bands at 112 k-points): 13 s on 16 vCPUs (AMD EPYC).", "Together these used 1.7 vCPU-hours."]}}